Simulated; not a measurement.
{"formula": "Sr2PtHfO6", "space_group": "C2/m", "property": "relaxed structure and formation energy", "method": {"name": "r²SCAN", "program": "our DFT code", "known_error": "On oxides and halides in our tests, it missed measured formation enthalpies by 0.07 eV per atom and volumes by 1% on average. Its competing phases and elements may have used any of our builds. Put on one zero, their energies agreed within 0.13 meV per atom in nine of ten, but about one magnetic run in fifty ended in another state."}, "notes": ["The values with spin–orbit coupling rest on a further run, with no atom moved. All the others leave it out. In our tests on six compounds, our DFT code and VASP differed by 0.01 eV per atom on average in the coupling's effect on the formation energy.", "The hull is built from a list of measured and predicted phases of these elements, in the same method. Most of those were relaxed by a learned potential and then loosely by DFT, which in a few left the potential's cell as it was.", "In our tests the cohesive energies of 22 transition metals missed by 0.4 eV per atom on average, and a compound carries its elements' errors in proportion.", "A label such as O1 counts that element's sites, in the structure's order.", "The formation energy is relative to fcc Sr (ferromagnetic in r²SCAN, unlike the real metal; the moments lower that metal by about 8 meV per Sr atom), fcc Pt, hcp Hf and O₂ molecules.", "In our tests on compounds of Rh, Ir, Pd, Pt or Au with oxygen or a halogen, the gap in r²SCAN was typically 30 to 50% narrower than HSE06's, which may itself be too wide."], "caution": "Some of these results are doubtful; see the notes after them.", "values": {"formation_energy_eV_per_atom": -2.703, "energy_above_hull_meV_per_atom": 0, "cohesive_energy_eV_per_atom": 5.97, "band_gap_eV": 2.18, "gap_is_direct": false, "least_direct_gap_eV": 2.24, "density_g_per_cm3": 8.27, "volume_Å3_per_atom": 12.95, "magnetic_order": "none", "formation_energy_with_spin_orbit_eV_per_atom": -2.714, "band_gap_with_spin_orbit_eV": 2.11, "least_direct_gap_with_spin_orbit_eV": 2.16, "dimensions_of_bonding": 3, "is_polar": false, "nearest_neighbours_Å": {"Pt–O": 2.01, "Hf–O": 2.05, "Sr–O": 2.53}, "neighbours": {"Sr": "11 O at 2.53 to 3.06 Å [1 more O at 3.19 Å]", "Pt": "6 O at 2.01 Å [PtO₆ octahedron]", "Hf": "6 O at 2.05 Å [HfO₆ octahedron]", "O1": "1 Pt at 2.01 Å, 1 Hf at 2.05 Å (Pt–O–Hf 160°) and 3 Sr (1 at 2.53 and 2 at 2.86 Å)", "O2": "1 Pt at 2.01 Å, 1 Hf at 2.05 Å (Pt–O–Hf 165°) and 4 Sr (2 at 2.64, 1 at 3.03 and 1 at 3.06 Å)"}, "shortest_distances_of_other_pairs_Å": {"Sr–Pt": 3.46, "Sr–Hf": 3.47, "Sr–Sr": 3.98, "Pt–Hf": 4.0}, "lowest_mixture_of_other_formulas": [{"formula": "SrHfO3", "space_group": "Pnma", "share_of_atoms": 0.5, "formation_energy_eV_per_atom": -3.652, "structure_is_from": "the Materials Project"}, {"formula": "SrPtO3", "space_group": "Cmcm", "share_of_atoms": 0.5, "formation_energy_eV_per_atom": -1.721, "structure_is_by_analogy": true}], "energy_above_that_mixture_meV_per_atom": -16}, "structure": {"cell": {"a": 9.821, "b": 5.658, "c": 5.724, "beta": 125.46}, "sites": [["Sr", "4i", 0.2515, 0, 0.7564], ["Pt", "2a", 0, 0, 0], ["Hf", "2d", 0, 0.5, 0.5], ["O", "4i", 0.247, 0, 0.3093], ["O", "8j", 0.0334, 0.247, 0.7862]], "relaxed_in": "r²SCAN", "before_relaxation": {"source": "a calculated one, made by putting other elements into a structure from the Materials Project or the Crystallography Open Database and relaxing it with the learned potential PET-OMat", "space_group": "C2/m", "cell": {"a": 9.885, "b": 5.7, "c": 5.767, "beta": 125.49}, "sites": [["Sr", "4i", 0.2514, 0, 0.7575], ["Pt", "2a", 0, 0, 0], ["Hf", "2d", 0, 0.5, 0.5], ["O", "4i", 0.2478, 0, 0.313], ["O", "8j", 0.0353, 0.2477, 0.7872]]}}, "notes_on_the_results": {"notes": ["A learned potential took the relaxation's first steps, and DFT finished it. Its relaxation looked for no distortion of lower symmetry, except any that an order of spins or orbitals brings. A separate calculation of its harmonic phonons, in the same method, gave an imaginary mode. That may mean that the crystal would distort at 0 K. These values are for the structure as given.", "Through its 11 O, Sr shares faces with 4 Sr, 3 Pt and 3 Hf, edges with 2 Sr, 1 Pt and 1 Hf, and corners with 10 Sr. Through its 6 O, Pt shares faces with 6 Sr, edges with 2 Sr, and corners with 6 Hf. Through its 6 O, Hf shares faces with 6 Sr, edges with 2 Sr, and corners with 6 Pt.", "Another structure of this formula, one built by analogy with a form of Sr₂FePtO₆, in space group P2_1/c, lies 1 meV per atom below the crystal, which counts as a tie, and has nearly the same volume.", "No moments survive from a start with parallel spins.", "The band gap is indirect, from the zone-boundary point k = (1, 0, 0) to Γ. The least direct gap lies at the zone-boundary point k = (0.5, 0.5, −0.5). Here k is in the reciprocal axes of the conventional cell."]}, "run_times": {"relaxation_and_ground_state": ["The learned potential PET-MAD, first guess at the structure, which DFT may not use (10 atoms): 15 s on 4 vCPUs (AMD EPYC).", "Our DFT code, r²SCAN single point, 3 runs (10 atoms): from 6 s (48 k-points) to 19 s (300 k-points) on 4 vCPUs (AMD EPYC), summing to 38 s.", "Our DFT code, r²SCAN relaxation (10 atoms, 4×4×4 k-mesh, 4 steps): 13 s on 4 vCPUs (AMD EPYC).", "Our DFT code, r²SCAN single point with band energies, 2 runs (10 atoms, 4×4×4 k-mesh): 9 s (bands at 17 k-points) and 19 s (bands at 133 k-points) on 4 vCPUs (AMD EPYC).", "Our DFT code, r²SCAN+SOC single point with band energies (10 atoms, 48 k-points, bands at 10 k-points): 7 s on 16 vCPUs (AMD EPYC).", "Together these used 8.1 vCPU-minutes."]}}